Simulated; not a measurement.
{"formula": "Ba2Rh2Zn", "space_group": "Immm", "property": "optical response and colour of a metal", "method": {"name": "r²SCAN", "program": "dft", "known_error": "In our tests on 21 metals, its reflectance near 633 nm missed the measured one by 4 percentage points in the median, but by 19 to 28 in copper, TiN and AuAl₂, and in an earlier test by 38 in VN."}, "notes": ["The spectrum is that of independent particles, without local fields or spin–orbit coupling. The free electrons' damping isn't calculated, but taken as 0.1 eV. The transitions between bands are smeared by 0.1 eV, and their lifetimes, which would smooth peaks and dips, are left out.", "A reflectance is a flat surface's at normal incidence, and the colour is that of its mirror reflection in daylight. They and ε are means over polarisations. The film is free-standing and has that mean ε, and the sunlight is AM1.5G. The sphere is far smaller than the wavelength, and a value for a range is a mean over photon energy. The dip is the lowest clear local minimum from 390 to 750 nm, and its place is only rough.", "The lowest plasmon is taken as the first energy at which ε₁ rises through zero with an ε₂ under 2, or under 5 if that zero is sharp. The strongest peak of energy loss can lie far higher. Over 8 eV ε₁ often grazes zero, so the plasmon can be many eV wide, and another zero could have counted. Its energy hasn't been tested against measurement."], "values": {"unscreened_plasma_energy_of_free_electrons_eV": 3.51, "least_unscreened_plasma_energy_over_polarisations_eV": 3.03, "polarisation_of_plasmon_and_onset": "along a", "lowest_plasmon_eV": 9.61, "interband_onset_eV": null, "reflectance_percent": {"450 nm": 47, "550 nm": 45, "633 nm": 49, "650 nm": 50}, "permittivity_at_633_nm": {"ε1": 1.2, "ε2": 15}, "dip_in_reflectance": {"wavelength_nm": 520, "reflectance_percent": 44}, "interband_ε2": {"0.5 eV": 21, "0.75 eV": 22, "1 eV": 29, "1.25 eV": 26, "1.5 eV": 20, "2 eV": 14, "3 eV": 16, "5 eV": 4.5}, "colour_CIELAB": {"L*": 73, "a*": 4, "b*": -2, "C*": 4}, "sunlight_absorbed_by_an_opaque_piece_percent": 48, "daylight_through_a_10_nm_film_percent": 32, "width_of_hyperbolic_range_eV": 0.0, "absorption_of_a_small_sphere_in_water_um2_per_um3": {"400 to 700 nm": 16, "700 to 1350 nm": 5.6}, "mean_interband_ε2_from_800_to_2500_nm": 24}, "structure": {"cell": {"a": 4.222, "b": 6.101, "c": 9.578}, "sites": [["Ba", "4i", 0, 0, 0.3079], ["Rh", "4g", 0, 0.2339, 0], ["Zn", "2b", 0, 0.5, 0.5]], "relaxed_in": "r²SCAN", "starting_structure": "a calculated one from the Open Quantum Materials Database"}, "ground_state": {"method": "r²SCAN", "program": "dft", "energy_above_hull_meV_per_atom": 18, "magnetic_order": "none"}, "notes_on_the_results": {"notes": ["The free electrons' plasma energy is 3.51 eV (4.0 along a, 3.4 along b and 3.0 along c). The plasmon is given for light polarised along a, where the crystal conducts best. That polarisation's ε₁ first rises through zero at 0.70 eV, but with an ε₂ of 25 that is too damped to count as a plasmon. The lowest zero that is sharp, or has little loss, is the plasmon at 9.61 eV.", "Up to 8 eV, the mean ε₂ of the transitions between bands has a local peak of 29 at 1.0 eV. For light polarised along a, the ε₂ of the transitions between bands is already over 1 at 0.3 eV, the lowest energy that is looked at, so no onset is given. A clear window, in which it stays under 1 just above the plasmon, is looked for only where the plasmon lies under 5 eV.", "At 633 nm, by axis, ε is −3.7 + 15i along a, −0.76 + 13i along b and 7.9 + 17i along c. Depending on the polarisation, it reflects 54% along a, 47% along b and 46% along c, a contrast of 9 points by the unrounded values.", "The absorption of a small sphere of it in water has no strong, clear peak between 0.5 and 5 eV, but rises to 100 μm² per μm³ by 5 eV. The sphere's plasmon needs ε₁ near −3.5 and a small ε₂.", "From 1.02 eV to 2.26 eV, ε₁ is negative for one polarisation and positive for another, and that is the widest of several such stretches. But to count as hyperbolic it has to be larger in size than ε₂ in both, and no such range is 0.05 eV wide. Within that stretch it comes nearest at 1.56 eV, where ε is −7.4 + 24i along a, −6.5 + 18i along b and 11 + 14i along c.", "The remaining notes are on the crystal's structure and ground state.", "The crystal lies 18 meV per atom above another structure of this formula, one from Alexandria in space group R-3m."]}, "run_times": {"this_property": ["r²SCAN single point with independent-particle optics (5 atoms, 576 k-points, 288-point k-mesh for the optics, 90 bands, k·p interpolation between the k-points): 47 s on 4 vCPUs (AMD EPYC)."]}}